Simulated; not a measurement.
{"formula": "Sr2Au3Sn4Ge", "space_group": "P-4m2", "property": "electron–phonon coupling and superconductivity", "method": {"name": "An attempt at harmonic phonons and their coupling to the electrons by linear response in PBEsol, with spin–orbit coupling", "program": "dft", "known_error": "In our tests on 11 heavy superconductors it gave 0.4 to 3.4 times the measured transition temperatures, and typically 0.8 times."}, "notes": ["The second relaxation has no spin–orbit coupling.", "It's in PBEsol since we don't run r²SCAN's linear response with spin–orbit coupling.", "The remaining notes are on the crystal's structure and ground state.", "r²SCAN puts grey tin, the reference for Sn, about 0.1 eV per atom too far below white tin, the metal (against the real difference in Mehl et al., arXiv:2010.07168). So a metal's formation energy can be about 0.1 eV too high for each Sn atom, as our fit to measured intermetallics also finds, with a wide scatter. That changes its energy above the hull only where elemental Sn is a competing phase."], "structure": {"cell": {"a": 4.727, "c": 11.361}, "sites": [["Sr", "2g", 0, 0.5, 0.2436], ["Au", "1a", 0, 0, 0], ["Au", "2g", 0, 0.5, 0.6359], ["Sn", "1c", 0.5, 0.5, 0.5], ["Sn", "1d", 0, 0, 0.5], ["Sn", "2g", 0, 0.5, 0.8707], ["Ge", "1b", 0.5, 0.5, 0]], "relaxed_in": "r²SCAN", "starting_structure": "a calculated one from the Alexandria database"}, "values": {"electron_phonon_coupling_lambda": null, "superconducting_temperature_K": null}, "ground_state": {"method": "r²SCAN", "program": "dft", "energy_above_hull_meV_per_atom": 32, "magnetic_order": "none"}, "notes_on_the_results": {"notes": ["No value is given. In PBEsol it has an imaginary harmonic phonon, of 4.3i meV at Γ. The crystal may distort, or be held by its atoms' own motion, or the functional may be wrong. A mode this small can also come from too few k-points. Over the two modes of that frequency, Sn has 43% of the atoms' mean square displacement, Ge 36% and Au 14%. That displacement is 100% in the plane of a and b. Of the mean square motion between Sn and its nearest neighbours (Au and Ge), nearly all is across the bonds. For the linear response, the crystal was first relaxed again in PBEsol, where its volume is 2.2% smaller."]}, "run_times": {"this_property": ["PBEsol single point, 2 runs (10 atoms): 9 s (32 k-points) and 32 s (384 k-points) on 4 vCPUs (Intel Xeon).", "PBEsol relaxation (10 atoms, 144 k-points, 5 steps): 34 s on 4 vCPUs (Intel Xeon).", "PBEsol+SOC DFPT electron–phonon coupling with its ground state, Boltzmann resistivity and Eliashberg equations, stopped early after an imaginary phonon (10 atoms, 243 k-points, 9-point q-mesh): 21 min on 60 vCPUs (Intel Xeon).", "Together these used 21 vCPU-hours."]}}